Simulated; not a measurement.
{"property": "XPS core-level shifts at a defect", "host": "bixbyite Y₂O₃", "formula": "Y2O3", "space_group": "Ia-3", "defect": "Sn on a site of Y", "symbol": "Sn_Y(-1)", "charge": -1, "series": ["Core-level shifts of Sn in bixbyite Y₂O₃", "Core-level shifts of the host's atoms around a guest on a site of Y in bixbyite Y₂O₃"], "method": "Every value is calculated by DFT, and not measured, in the plane-wave PAW program VASP 6.6.1. The cell has 160 sites, on a lattice from r²SCAN in our DFT code, with one mean-value k-point, a cutoff of 410 eV and the PAW files O, Sn_d and Y_sv. The start is the lowest state of this charge in an earlier search of many sites, shapes and spins, in r²SCAN and HSE06. Its relaxation is in the meta-GGA r²SCAN, as a closed shell. That state's bonds, charges and core levels are used to choose at most three atoms, within 5.5 Å of the defect. On that structure, r²SCAN, the screened hybrid HSE06 and the GGA PBEsol give each one's binding energy as the difference of two total energies (ΔSCF), without and with a whole core hole. Its electron leaves the cell, the valence electrons relax, and the atoms and the other core electrons are held. The hole has no spin, and there is no spin–orbit coupling. Such an energy holds a constant of the PAW file, so only its shift is given, from a reference in the same supercell. Our own code aligns each cell with the perfect one by its far atoms' core levels, and takes out the potential of a charged defect's images, as Kumagai and Oba's point charges (Phys. Rev. B 89, 195205) in the crystal's calculated static permittivity. Bader charges are from critic2, with the smooth valence density summed in the whole density's basins, so they can differ from all-electron ones. The warm-ups start from neutral atoms' density, which in a charged cell draws a harmless warning from VASP's mixer (BRMIX).", "definitions": "A positive shift is to a higher binding energy. It's that between two peaks of one sample, with one Fermi level, in the limit of few defects. A defect that moves the Fermi level also moves all the peaks together, which isn't counted. A charged defect's own potential is counted, with no screening by free carriers or by a nearby defect of the other sign. The initial-state part is from the Kohn–Sham core level in the ground state, and the screening part is the rest, which is negative where the electrons screen the hole better than at the reference. The final state is the one that an SCF with a closed shell reached, and there are no satellites, widths or intensities. Few atoms lie beside a dilute defect, so a shift doesn't show that its peak could be seen. A small v is a vacancy.", "lab_check": "This method missed its lab check, whose mark was a mean miss of 25%. On 36 shifts of a host's atom with one or two known bonds changed, r²SCAN's mean miss was 0.63 eV, or 56% of the measured shifts' mean size (59% in HSE06 and 52% in PBEsol). Of the 34 that were measured at 0.3 eV or more, it gave 33 the right sign and 1 almost no shift, but it gave the smaller shift of Si–H in silicon the wrong sign. All are lines of O, C, Si, Ge or As, so no metal's line was checked, and none was measured at a lone defect in a bulk crystal. They are of the same bond at a surface, at an interface or in a film, where its strain, screening and charge differ. Our shift was too large in 13 of the 14 where our defect was charged (mostly O–H), and too small in 15 of the 22 where it was neutral. On 6 shifts between two forms of a guest, mostly in heavily doped or implanted samples, r²SCAN's mean miss was 2.55 eV (89%), with every sign right. Most of that miss is from two shifts in SiO₂ between forms of opposite charge, which it made about 2.5 times too large.", "known_error": "In our tests in r²SCAN, a cell about twice as large moved 35 shifts at 16 charged defects by a mean 0.02 eV (1.5% of their mean size) and at most 0.08, and 12 shifts at 6 neutral ones by a mean 0.04 eV (6%) and at most 0.15, at a deep defect in silicon. A cutoff of 600 eV with harder PAW files for the light elements moved 20 shifts by a mean 0.01 eV (0.7%). Like atoms' core levels in the perfect cells differ by up to 0.04 eV, and mostly by under 0.01, so a shift of under 0.1 eV means little. Searching 47 defects again, with three times the random moves, found a state that was over 0.1 eV lower at 5 of their 154 stable charges (3%), all in oxides.", "lines": [{"line": "Sn 3d", "atom": "Sn1", "which": "the defect's own Sn", "neighbours_in_r²SCAN": "6 O at 2.37 to 2.55 Å", "Bader_charge_in_r²SCAN_e": 1.39, "against": "the line of Sn_Y(+1) in the same crystal", "shift_eV": {"r²SCAN": -1.41, "HSE06": -1.43, "PBEsol": -1.31}, "agreement_between_methods": "The three methods agree on the sign. They span 0.12 eV, or 9% of their mean size.", "parts_in_r²SCAN_eV": {"initial_state": -1.19, "screening": -0.22}, "alignment_and_images_included_in_r²SCAN_eV": -0.46, "reference_sites_in_r²SCAN": [{"neighbours": "6 O at 2.12 Å", "Bader_charge_e": 2.47}]}, {"line": "O 1s", "atom": "O7", "which": "the O whose bonds the defect changes most, or one of several such, which is on or near a site of its own, 2.5 Å from the nearest part of the defect", "neighbours_in_r²SCAN": "3 Y at 2.17 to 2.27 Å and 1 Sn at 2.55 Å", "Bader_charge_in_r²SCAN_e": -1.43, "against": "the line of O in the perfect crystal", "shift_eV": {"r²SCAN": -0.78, "HSE06": -0.8, "PBEsol": -0.7}, "agreement_between_methods": "The three methods agree on the sign. They span 0.10 eV, or 13% of their mean size.", "parts_in_r²SCAN_eV": {"initial_state": -0.55, "screening": -0.23}, "alignment_and_images_included_in_r²SCAN_eV": -0.17, "reference_sites_in_r²SCAN": [{"neighbours": "4 Y at 2.25 to 2.33 Å", "Bader_charge_e": -1.47}]}, {"line": "Y 3d", "atom": "Y13", "which": "of the Y at and around the defect, the one with the largest initial-state shift, which is on or near a site of its own, 3.6 Å from the nearest part of the defect", "neighbours_in_r²SCAN": "6 O at 2.17 to 2.39 Å", "Bader_charge_in_r²SCAN_e": 2.19, "against": "the line of Y on the same kind of site in the perfect crystal", "shift_eV": {"r²SCAN": -0.48, "HSE06": -0.48, "PBEsol": -0.46}, "shift_from_the_mean_line_of_all_its_sites_eV": {"r²SCAN": -0.5, "HSE06": -0.51, "PBEsol": -0.48}, "agreement_between_methods": "The three methods agree on the sign. They span 0.02 eV, or 4% of their mean size.", "parts_in_r²SCAN_eV": {"initial_state": -0.42, "screening": -0.06}, "alignment_and_images_included_in_r²SCAN_eV": -0.17, "reference_sites_in_r²SCAN": [{"share": 0.25, "neighbours": "6 O at 2.28 Å", "Bader_charge_e": 2.21, "shift_from_the_mean_eV": 0.08}, {"is_this_atom's": true, "share": 0.75, "neighbours": "6 O at 2.25 to 2.33 Å", "Bader_charge_e": 2.2, "shift_from_the_mean_eV": -0.03}]}], "structure_in_r²SCAN": {"shape": "One Sn lies on a 6-fold site of Y, with 6 O at 2.37 to 2.55 Å. The site of Y that holds Sn is of kind 1 of 2, which has 6 O at 2.28 Å in the perfect crystal.", "largest_force_eV_per_Å": 0.02, "triplet_above_the_closed_shell_at_this_structure_and_k_point_eV": 2.58, "nearest_and_most_shifted_atoms": {"columns": "atom, x, y and z (Å from the defect's middle), Bader charge (e), and initial-state shift (eV; O 1s, Sn 3d and Y 3d) from its own site in the perfect crystal, or for one of the defect's own atoms from its reference", "rows": ["Sn1 0.000 0.000 0.000 +1.39 -1.19", "O2 1.577 1.440 -1.019 -1.44 -0.17", "O3 -1.019 1.576 1.441 -1.44 -0.17", "O4 1.441 -1.020 1.577 -1.44 -0.18", "O5 -1.445 1.329 -1.616 -1.44 -0.55", "O6 1.330 -1.618 -1.444 -1.43 -0.55", "O7 -1.618 -1.446 1.331 -1.43 -0.55", "Y8 2.387 0.033 -2.583 +2.19 -0.28", "Y9 -2.584 2.387 0.034 +2.19 -0.28", "Y10 0.033 -2.584 2.387 +2.19 -0.28", "Y11 0.075 2.735 -2.263 +2.19 -0.42", "Y12 2.736 -2.263 0.076 +2.19 -0.42", "Y13 -2.263 0.075 2.736 +2.19 -0.42", "Y14 -2.942 0.078 -2.598 +2.19 -0.31", "Y15 0.079 -2.599 -2.941 +2.19 -0.31", "Y16 -2.598 -2.942 0.079 +2.19 -0.31", "O17 4.051 -0.952 -1.424 -1.46 -0.32", "O18 -0.951 -1.424 4.052 -1.46 -0.32"]}, "references": {"Sn_Y(+1)": "One Sn lies on a 6-fold site of Y, with 6 O at 2.12 Å. The site of Y that holds Sn is of kind 1 of 2, which has 6 O at 2.28 Å in the perfect crystal."}, "primitive_cell_Å": ["5.3045 5.3045 5.3045", "5.3045 -5.3045 -5.3045", "-5.3045 5.3045 -5.3045"], "supercell_matrix": [[-1, 1, 0], [0, -1, 1], [1, 2, 1]], "nearest_image_Å": 15}, "run_times": ["r²SCAN relaxation in VASP, with core levels and a triplet's single point, 2 runs (160 atoms): 1,719 to 1,764 s each on 16 vCPUs (AMD EPYC).", "r²SCAN relaxation of the perfect cell in VASP, with core levels and Bader charges (160 atoms): 566 s on 16 vCPUs (AMD EPYC).", "r²SCAN single point in VASP, and its Bader charges in critic2, 3 runs (160 atoms): 516 to 779 s each on 16 vCPUs (AMD EPYC, Intel Xeon).", "r²SCAN single points without a core hole and with each, in VASP, from a semilocal warm-up, 4 runs (160 atoms): 897 to 3,636 s each on 16 vCPUs (AMD EPYC, Intel Xeon).", "HSE06 single point without a core hole, in VASP, from a semilocal warm-up, 3 runs (160 atoms): 2,513 to 3,844 s each on 16 vCPUs (AMD EPYC).", "HSE06 single point with a core hole, in VASP, from a semilocal warm-up, 7 runs (160 atoms): 2,622 to 4,326 s each on 16 vCPUs (AMD EPYC, Intel Xeon).", "PBEsol single points without a core hole and with each, in VASP, from a semilocal warm-up, 4 runs (160 atoms): 494 to 1,552 s each on 16 vCPUs (AMD EPYC, Intel Xeon).", "PBEsol single point without a core hole, in VASP, from a semilocal warm-up (160 atoms): 256 s on 16 vCPUs (AMD EPYC)."]}